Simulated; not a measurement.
{"title": "CF₃I breaking its C–I bond, on bare GaN(10-10)", "sort": "an etchant's dissociation", "process": "chemical etching, by neutral molecules or atoms in a vacuum, with no ions, light or solvent", "equation": "the surface + CF₃I(g) → CF₃ (on 1 Ga) + I (on 1 Ga), where the CF₃ is held only through its F, with no bond from its C to the surface", "notation": "A star marks an atom that is bound to the rest of the solid, a dot a dangling bond, and (g) one molecule or atom in the gas.", "surface": "bare GaN(10-10).", "molecules": ["CF₃I, trifluoroiodomethane"], "series": [{"series": "A molecule breaks one of its bonds on a bare surface (the surface: bare GaN(10-10))", "what_changes": "the etchant", "here": "CF₃I"}, {"series": "A molecule breaks one of its bonds on a bare surface (the etchant: CF₃I)", "what_changes": "the surface and its site", "here": "bare GaN(10-10)"}], "method": {"slab": "The slab was cut from the bulk crystal, with 4 bilayers and a bare, relaxed back. The lowest 2 are held. For this record DFT relaxed all but the 48 held atoms of the slab's 96 (Ga₄₈N₄₈), in a periodic cell of 10.85 by 10.35 Å at 118° (0.99 nm²) that is 27.5 Å high. The cell's sides and the held atoms' places were set beforehand, with our DFT code, another plane-wave PAW code.", "dft": "Plane-wave PAW DFT in VASP 6.6.1, with a cutoff of 500 eV, the Γ point alone, Gaussian smearing of 0.01 eV and a dipole correction. Each gas is one molecule in a box, at the same cutoff. The PAW datasets are VASP's C_GW_new, F_GW_new, Ga_d, I and N_GW_new, whose projectors are applied in real space on slabs. Structures were converged on r²SCAN+rVV10's own forces, to 0.03 eV/Å unless a doubt says otherwise, by our optimiser, in which a learned potential only chooses the next point. Each energy is then a single point from a fresh start, with its total moment held at a whole number. Where a closed shell on a slab had orbitals that polarise easily, or a narrow gap, a start with opposed moments was tried too, and a triplet if that won, if the gap was narrow or, in r²SCAN+rVV10, if one atom had filled and empty levels close together. A molecule with a small gap was tried at other total moments. Other methods began from r²SCAN+rVV10's moments, and on a slab kept an open shell's total. The lowest state is given, and that search can miss a lower one. The values in HSE06-D3(BJ), rev-vdW-DF2 and RPBE are such single points on r²SCAN+rVV10's structures, and not those methods' own minima or saddles. RPBE has no dispersion term, so can put a state that dispersion binds, as it does a large adsorbed molecule, far too high. Short launches in RPBE start each run, seed its spins, and print the charges of r²SCAN+rVV10's orbitals, which they then hold still. Their energies and forces, of which VASP can warn, aren't used. HSE06's exact exchange is on VASP's coarser grid (PRECFOCK = Fast), which by an estimate puts about 1% of such cases off by 0.02 to 0.05 eV, or over 10% of a small value.", "search": "Paths were searched with the potential PET-MAD (PET-MAD-S 1.6, learned from r²SCAN without spin), with D3(BJ) added. From 3 choices of reacting atoms it relaxed 94 poses with the bonds half made, tried to climb from 0 of them to saddles, and drove the bonds from 10 other starts, and found 10 paths, repeats included. 3 of the lowest paths were then tried in DFT. The record gives one that runs downhill from the gas if there is one, and otherwise the lowest, preferring those without side reactions. Each saddle has a negative curvature in DFT, and was followed down on both sides. A lower path, or another reaction altogether, may exist. Any barrier between the gas and the path's start wasn't searched for in DFT. Beside those counts, a second search from 20 new starts, with another learned potential, offered DFT two further paths. The path that is given came from it. The lowest product was sought from poses of the whole gas, and then by 209 relaxations in another learned potential, with the fragments set down at random sites or as in like cases' products. DFT relaxed 3 of the forms that those searches gave. The times that are listed leave out those searches' runs on the potentials.", "zero_point_terms": "They are harmonic, from the vibrations of 13 atoms at and around the reacting bonds, with all the others held. DFT's are from central differences of 0.03 Å, which soften the turning of an X–H, so that a free H₂'s or HF's reads up to about 200i cm⁻¹. "}, "known_errors": ["This sort of step hasn't been checked against measurements. Where 17 saddles from the same search were set against experiments, mostly for small molecules on silicon and metals, r²SCAN+rVV10's energy from the gas was off by 0.38 eV on average (70% of their mean size), and too low in 16. These checks, and any counts of repeated searches, are from calculations in our DFT code, another code. The quickest 26 of 28 steps that were searched afresh in both codes had the same sort of outcome, though in one a search found only a part of the path. Their r²SCAN+rVV10 barriers and other energies differed by a mean 0.018 eV (under 2%), and by at most 0.05 eV but for two reaction energies (0.13 and 0.28 eV), whose searches probably found different products. The other 2 weren't compared.", "In a random 44 steps with a whole barrier, a harder search from another seed moved that by a mean 0.04 eV (3%), and lowered no highest saddle by over 0.05 eV, but in two it found only a barrier 0.3 or 0.5 eV (5 or 48%) higher. Of eight with a partial or stray path, it lowered one by 1.05 eV (75% of those barriers' mean). Of 11 with no barrier, it gave a saddle in one. ", "Energies are electronic ones, extrapolated to no smearing, with no zero-point, thermal or entropy terms and no spin–orbit coupling. They hold for this slab and coverage, and the slab's size wasn't varied for this case.", "The usual search tries only some starts, at nearby pairs of sites, so for a dissociation it can miss a much easier route, such as an attack from another side or by a farther atom."], "reacting_bonds": {"mechanism_searched": "One C–I bond parts. The halves were drawn towards open atoms of the surface, but are free to end anywhere, or to part further.", "site_and_mechanism": "with I drawn to Ga and C to N", "bonds_to_break": ["I101–C97"], "pairs_that_the_search_drew_together": ["Ga85–I101", "N92–C97"]}, "outcome": "One saddle was found on the path. The lowest product found with no other bond of the gas parted is CF₃ (on 1 Ga and 1 N) + I (on 1 Ga).", "values": [{"quantity": "barrier", "definition": "The energy of the saddle less that of the adsorbed complex. The path itself starts 0.29 eV above the latter, and no barrier between those two was calculated.", "eV": {"r²SCAN+rVV10": 1.21, "HSE06-D3(BJ)": 1.33, "rev-vdW-DF2": 1.48, "RPBE": 1.35}, "agreement": "The slab's 3 methods with dispersion span 0.27 eV, or 22% of r²SCAN+rVV10's value.", "zero_point_term_to_add_eV": {"r²SCAN+rVV10": -0.04}}, {"quantity": "saddle's energy from the gas", "definition": "The energy of the saddle less that of the reactants apart. It's negative where the saddle lies below the gas's level.", "eV": {"r²SCAN+rVV10": 0.21, "HSE06-D3(BJ)": 0.25, "rev-vdW-DF2": 0.53, "RPBE": 1.05}, "agreement": "The slab's 3 methods with dispersion agree on the sign, and span 0.32 eV, or 152% of r²SCAN+rVV10's value. RPBE, without dispersion, has the same sign as r²SCAN+rVV10.", "zero_point_term_to_add_eV": {"r²SCAN+rVV10": -0.03}}, {"quantity": "reverse barrier", "definition": "The energy of the saddle less that of the path's end.", "eV": {"r²SCAN+rVV10": 0.1, "HSE06-D3(BJ)": 0.05, "rev-vdW-DF2": -0.05, "RPBE": -0.11}, "agreement": "The slab's 3 methods with dispersion disagree on the sign, and span 0.15 eV. RPBE, without dispersion, has the opposite sign to r²SCAN+rVV10.", "zero_point_term_to_add_eV": {"r²SCAN+rVV10": 0.01}}, {"quantity": "largest rise", "definition": "Each method's own largest rise from one state to a later one, between the reactants and the products, among the states that it calculated. In r²SCAN+rVV10 it's from the adsorbed complex to the saddle.", "eV": {"r²SCAN+rVV10": 1.21, "HSE06-D3(BJ)": 1.33, "rev-vdW-DF2": 1.52, "RPBE": 1.46}, "agreement": "The slab's 3 methods with dispersion span 0.31 eV, or 26% of r²SCAN+rVV10's value.", "zero_point_term_to_add_eV": {"r²SCAN+rVV10": -0.04}}, {"quantity": "adsorption energy", "definition": "The energy of the adsorbed complex less that of the reactants apart. It's negative where the gas binds, before it reacts. Only places near the reacting sites were searched.", "eV": {"r²SCAN+rVV10": -1.0, "HSE06-D3(BJ)": -1.08, "rev-vdW-DF2": -0.94, "RPBE": -0.3}, "agreement": "The slab's 3 methods with dispersion agree on the sign, and span 0.14 eV, or 14% of r²SCAN+rVV10's value. RPBE, without dispersion, has the same sign as r²SCAN+rVV10.", "zero_point_term_to_add_eV": {"r²SCAN+rVV10": 0.01}}, {"quantity": "reaction energy", "definition": "The energy of the path's end less that of the reactants apart. It's negative where the step releases energy. The product is the minimum in which this path ends, and may not be the lowest.", "eV": {"r²SCAN+rVV10": 0.11, "HSE06-D3(BJ)": 0.2, "rev-vdW-DF2": 0.58, "RPBE": 1.16}, "agreement": "The slab's 3 methods with dispersion agree on the sign, and span 0.47 eV, or 427% of r²SCAN+rVV10's value. RPBE, without dispersion, has the same sign as r²SCAN+rVV10.", "zero_point_term_to_add_eV": {"r²SCAN+rVV10": -0.04}}, {"quantity": "reaction energy to the lowest product found", "definition": "The energy of the same bond's splitting, to the lowest product of a separate search over sites and conformers, which a learned potential proposed and DFT relaxed. No path to that product was calculated. This case's series take this value. In it C97 is bonded to F99, F100, N93 and F98; I101 is bonded to Ga87.", "eV": {"r²SCAN+rVV10": -3.73, "HSE06-D3(BJ)": -3.74, "rev-vdW-DF2": -3.28, "RPBE": -2.22}, "agreement": "The slab's 3 methods with dispersion agree on the sign, and span 0.46 eV, or 12% of r²SCAN+rVV10's value. RPBE, without dispersion, has the same sign as r²SCAN+rVV10."}], "rate_constants": {"about": "log₁₀ of rates in s⁻¹ over one saddle at one site, by harmonic transition-state theory. Each takes its method's energies, and r²SCAN+rVV10's quantum vibrations of the atoms that the zero-point terms cover, with those under 50 cm⁻¹ raised to that. The spread is that of the methods with dispersion. It isn't the whole error, since tunnelling, other paths, anharmonic motion and the other atoms' entropy are left out. None is given where a barrier is too low for the theory, or from a molecule that the method binds by under 3kT. They haven't been checked against measurements, and aren't rates of growth or etching.", "tables": [{"of": "From the gas over the saddle. It's for a free site and an ideal gas at 1 Torr, and holds while adsorbed molecules mostly desorb again. None is given where they would mostly fill the site.", "rates": [{"celsius": 250, "log10_per_second": {"r²SCAN+rVV10": -0.1, "HSE06-D3(BJ)": -0.5, "rev-vdW-DF2": -3.2, "RPBE": -8.2}, "spread_in_decades": 3.1}, {"celsius": 600, "log10_per_second": {"r²SCAN+rVV10": 1.1, "HSE06-D3(BJ)": 0.9, "rev-vdW-DF2": -0.7, "RPBE": -3.7}, "spread_in_decades": 1.8}]}, {"of": "From the adsorbed complex over the saddle. The molecule can desorb instead, so this doesn't rank gases by how readily they react.", "rates": [{"celsius": 25, "log10_per_second": {"r²SCAN+rVV10": -6.6, "HSE06-D3(BJ)": -8.6, "rev-vdW-DF2": -11.2, "RPBE": -9.0}, "spread_in_decades": 4.6}, {"celsius": 250, "log10_per_second": {"r²SCAN+rVV10": 2.1, "HSE06-D3(BJ)": 1.0, "rev-vdW-DF2": -0.5, "RPBE": 0.7}, "spread_in_decades": 2.6}, {"celsius": 600, "log10_per_second": {"r²SCAN+rVV10": 6.8, "HSE06-D3(BJ)": 6.1, "rev-vdW-DF2": 5.2, "RPBE": 5.9}, "spread_in_decades": 1.6}]}, {"of": "Backwards from the path's end over the saddle.", "rates": [{"celsius": 25, "log10_per_second": {"r²SCAN+rVV10": 10.2, "HSE06-D3(BJ)": 11.0, "rev-vdW-DF2": null, "RPBE": null}}, {"celsius": 250, "log10_per_second": {"r²SCAN+rVV10": 11.0, "HSE06-D3(BJ)": 11.5, "rev-vdW-DF2": null, "RPBE": null}}, {"celsius": 600, "log10_per_second": {"r²SCAN+rVV10": 11.4, "HSE06-D3(BJ)": 11.7, "rev-vdW-DF2": null, "RPBE": null}}]}]}, "states": {"about": "All of these are r²SCAN+rVV10's, unless a key names another method. An atom's number is its place in the cell, and a bonded neighbour is any atom within about 1.3 times the sum of the covalent radii, which at a saddle can be a mere contact. Energies count from the surface before the step, with any arriving gas far away. An imaginary wavenumber is from DFT's curvature along a direction that the optimiser's model gave, so its size is roughly a lower limit. An atom's moment is that within its Voronoi cell. A slab's gap and edges are those of the whole thin slab at its k-points, surface states and underside included, so they aren't the material's own. Where a molecule has no bound empty level, its LUMO is a state of its box. The dipole is the whole cell's, and is positive where its positive end is on top. Bader's charges are from VASP's smooth valence density, in basins that critic2 found, and in tests lay up to 0.23 e from those of our DFT code (about 6% of Si's, and 10% of H's). ", "in_order": [{"state": "the surface before the step", "is": "a minimum", "bonded_neighbours_Å": {"Ga85": "N91 1.81, N79 1.90, N81 1.90", "N92": "Ga86 1.81, Ga75 1.89, Ga73 1.89"}, "bader_charges_e": {"Ga85": 1.5, "N92": -1.53}, "gap_eV": {"r²SCAN+rVV10": 1.91, "HSE06-D3(BJ)": 2.82}, "band_edges_from_the_vacuum_eV": {"r²SCAN+rVV10": {"highest_filled": -5.87, "lowest_empty": -3.95}, "HSE06-D3(BJ)": {"highest_filled": -6.3, "lowest_empty": -3.49}}, "dipole_e_Å": -0.01}, {"state": "the arriving gas", "is": "a molecule of CIF₃", "lengths_Å": {"I101–C97": 2.16}, "bonded_neighbours_Å": {"C97": "F99 1.33, F100 1.33, F98 1.33, I101 2.16", "I101": "C97 2.16"}, "bader_charges_e": {"C97": 1.85, "I101": 0.13}, "homo_lumo_gap_eV": {"r²SCAN+rVV10": 4.69, "HSE06-D3(BJ)": 5.58}}, {"state": "the adsorbed complex", "is": "a minimum off the path, the lowest that was found with the gas whole, which may lie at another site", "energy_eV": -1.0, "lengths_Å": {"I101–C97": 2.22, "I101–Ga85": 2.83, "I101–N92": 2.74}, "bonded_neighbours_Å": {"Ga85": "N91 1.83, N81 1.93, N79 1.93, I101 2.83", "N92": "Ga86 1.84, Ga73 1.92, Ga75 1.92", "C97": "F100 1.33, F98 1.33, F99 1.34, I101 2.22", "I101": "C97 2.22, Ga85 2.83"}, "bader_charges_e": {"Ga85": 1.5, "N92": -1.51, "C97": 1.79, "I101": 0.21, "sum over the atoms from the gas": 0.01}, "gap_eV": {"r²SCAN+rVV10": 1.95, "HSE06-D3(BJ)": 2.85}, "dipole_e_Å": 0.01}, {"state": "the path's start", "is": "a minimum", "energy_eV": -0.71, "lengths_Å": {"I101–C97": 2.21, "Ga85–I101": 2.81, "N92–C97": 3.67}}, {"state": "the saddle", "is": "a saddle", "energy_eV": 0.21, "lengths_Å": {"I101–C97": 3.21, "Ga85–I101": 2.53, "N92–C97": 3.25}, "bonded_neighbours_Å": {"Ga85": "N91 1.91, N81 1.93, N79 1.93, I101 2.53", "N92": "Ga86 1.80, Ga73 1.88, Ga75 1.88", "C97": "F98 1.32, F99 1.33, F100 1.33", "I101": "Ga85 2.53"}, "bader_charges_e": {"Ga85": 1.51, "N92": -1.52, "C97": 1.96, "I101": -0.38, "sum over the atoms from the gas": -0.42}, "moments_muB": {"cell": 0.0, "N91": -0.74, "C97": 0.66}, "gap_eV": {"r²SCAN+rVV10": 0.8, "HSE06-D3(BJ)": 1.58}, "dipole_e_Å": -0.23}, {"state": "the path's end", "is": "a minimum", "energy_eV": 0.11, "lengths_Å": {"I101–C97": 3.86, "Ga85–I101": 2.52, "N92–C97": 2.76}, "bonded_neighbours_Å": {"Ga85": "N91 1.92, N81 1.94, N79 1.94, I101 2.52", "N92": "Ga86 1.82, Ga75 1.88, Ga73 1.88", "C97": "F99 1.31, F98 1.31, F100 1.40", "I101": "Ga85 2.52"}, "bader_charges_e": {"Ga85": 1.5, "N92": -1.52, "C97": 1.91, "I101": -0.43, "sum over the atoms from the gas": -0.52}, "moments_muB": {"cell": 0.0, "N91": -0.82, "C97": 0.68}, "gap_eV": {"r²SCAN+rVV10": 0.83, "HSE06-D3(BJ)": 1.84}, "dipole_e_Å": -0.2, "other_bonds_since_the_reactants": "Ga86–F100 formed"}]}, "structures": {"about": "Positions in Å of the reacting groups and the atoms that hold them, with the vacuum along +z. The minima and saddles are r²SCAN+rVV10's. The slab is periodic in its plane, so two bonded atoms may be printed a cell apart.", "the path's start": "Ga73 -2.47 4.54 14.34; Ga75 0.33 6.06 14.34; N79 -3.40 6.25 14.23; N81 -0.60 7.77 14.23; Ga85 -2.37 7.69 14.93; Ga86 0.08 3.19 14.89; N91 -3.24 9.30 15.16; N92 -0.78 4.76 15.15; C97 -1.26 5.82 18.63; F98 -1.29 5.95 19.96; F99 -1.90 4.71 18.30; F100 0.00 5.75 18.23; I101 -2.26 7.57 17.73", "the saddle": "Ga73 -2.48 4.54 14.33; Ga75 0.33 6.06 14.33; N79 -3.39 6.25 14.24; N81 -0.60 7.76 14.24; Ga85 -2.30 7.57 15.14; Ga86 0.08 3.18 14.87; N91 -3.20 9.23 14.91; N92 -0.77 4.75 15.10; C97 -0.46 4.59 18.33; F98 -0.40 4.72 19.64; F99 -1.13 3.50 18.00; F100 0.77 4.55 17.82; I101 -2.10 7.26 17.65", "the path's end": "Ga73 -2.47 4.54 14.33; Ga75 0.33 6.06 14.33; N79 -3.38 6.26 14.25; N81 -0.61 7.76 14.24; Ga85 -2.30 7.57 15.17; Ga86 0.10 3.16 14.90; N91 -3.20 9.24 14.89; N92 -0.77 4.75 15.11; C97 -0.28 4.01 17.72; F98 0.47 4.47 18.70; F99 -1.44 3.59 18.15; F100 0.39 2.92 17.15; I101 -2.15 7.39 17.68"}, "run_times": ["search for the step's paths with the learned potential PET-MAD and D3(BJ) (101 atoms): 593 s on 16 vCPUs (AMD EPYC).", "starts for a second search with the learned potential PET-MAD and D3(BJ) (101 atoms): 354 s on 8 vCPUs (AMD EPYC).", "searches for saddles and their ends with a learned potential, and not DFT (101 atoms): 39 s on one shared H100.", "single points on a second search's paths with the learned potential PET-MAD and D3(BJ) (101 atoms): 84 s on 4 vCPUs (AMD EPYC).", "r²SCAN+rVV10 relaxation in VASP, with the learned potential PET-MAD choosing the steps, 6 runs (96 to 101 atoms): 435 to 1,015 s each on 32 vCPUs (AMD EPYC, Intel Xeon).", "r²SCAN+rVV10 single point in VASP, after a rough start in RPBE, 12 runs (96 to 101 atoms): 295 to 3,765 s each on 32 vCPUs (AMD EPYC, Intel Xeon).", "r²SCAN+rVV10 relaxation of a molecule in VASP, with the learned potential PET-MAD choosing the steps (5 atoms): 181 s on 8 vCPUs (AMD EPYC).", "r²SCAN+rVV10 single point of a molecule in VASP, after a rough start in RPBE (5 atoms): 87 s on 8 vCPUs (Intel Xeon).", "r²SCAN+rVV10 search for saddles and their ends in VASP, with the learned potential PET-MAD choosing the steps, 2 runs (101 atoms): 27,463 to 70,609 s each on 32 vCPUs (AMD EPYC).", "rev-vdW-DF2 single point in VASP, after a rough start in RPBE, 5 runs (96 to 101 atoms): 275 to 1,089 s each on 16 vCPUs (AMD EPYC, Intel Xeon).", "RPBE single point in VASP, after a rough start in RPBE, 5 runs (96 to 101 atoms): 228 to 910 s each on 16 vCPUs (AMD EPYC, Intel Xeon).", "HSE06-D3(BJ) single point in VASP, after a rough start in RPBE, 5 runs (96 to 101 atoms): 741 to 7,119 s each on 32 vCPUs (AMD EPYC).", "rev-vdW-DF2 single point of a molecule in VASP, after a rough start in RPBE (5 atoms): 42 s on 8 vCPUs (AMD EPYC).", "RPBE single point of a molecule in VASP, after a rough start in RPBE (5 atoms): 22 s on 8 vCPUs (AMD EPYC).", "HSE06-D3(BJ) single point of a molecule in VASP, after a rough start in RPBE (5 atoms): 36 s on 8 vCPUs (AMD EPYC).", "r²SCAN+rVV10 force constants by finite differences in VASP, 4 runs (96 to 101 atoms): 6,637 to 13,100 s each on 32 vCPUs (AMD EPYC, Intel Xeon).", "r²SCAN+rVV10 force constants by finite differences in VASP (5 atoms): 777 s on 8 vCPUs (AMD EPYC)."]}